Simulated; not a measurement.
{"formula": "Ta3MoMn8", "space_group": "P3m1", "property": "electric field gradients and quadrupole couplings", "method": {"name": "r²SCAN", "program": "dft", "known_error": "In our tests on 74 crystals, none a known magnet or with a U, 83 quadrupole couplings lay typically 10% from the measured ones, but small ones can be far off, and in four salts with nearly degenerate d orbitals Fe's Mössbauer splittings were mostly 1.6 to 3 times too large."}, "notes": ["The gradients are for atoms at rest. Vzz is the tensor's principal value of largest size. A coupling is the size of eQVzz/h, for the isotope's tabulated quadrupole moment Q (Stone, IAEA, INDC(NDS)-0833, 2021). A site's number counts its element's sites in the structure's order.", "Spin–orbit coupling is left out, which can move the gradients at and beside Ta. In our tests it moved some heavy elements' by next to nothing, and Bi's in Bi₂Se₃ by over half.", "The remaining notes are on the crystal's structure and ground state.", "A non-collinear magnetic order, of which none was calculated, may be lower.", "r²SCAN can give a metal moments that are too large, or that the real one lacks, and can choose the wrong order."], "caution": "Some of these results are doubtful; see the notes after them.", "structure": {"cell": {"a": 4.96, "c": 7.961}, "sites": [["Ta", "1a", 0, 0, 0], ["Ta", "1a", 0, 0, 0.3661], ["Ta", "1b", "1/3", "2/3", 0.5076], ["Mo", "1b", "1/3", "2/3", 0.8678], ["Mn", "1c", "2/3", "1/3", 0.4358], ["Mn", "1c", "2/3", "1/3", 0.9352], ["Mn", "3d", 0.4945, 0.5055, 0.185], ["Mn", "3d", 0.8389, 0.1611, 0.6859]], "relaxed_in": "r²SCAN", "starting_structure": "a guess, made by putting other elements into another crystal's structure, and relaxing or resizing it with learned potentials"}, "values": {"sites": {"Ta1": {"Vzz_1e21_V_per_m2": 6.64, "asymmetry": 0.8, "isotope": "181Ta", "quadrupole_coupling_size_MHz": 509, "highest_NQR_line_MHz": 102}, "Ta2": {"Vzz_1e21_V_per_m2": 9.54, "asymmetry": 0.79, "isotope": "181Ta", "quadrupole_coupling_size_MHz": 731, "highest_NQR_line_MHz": 146}, "Ta3": {"Vzz_1e21_V_per_m2": 9.12, "asymmetry": 0.88, "isotope": "181Ta", "quadrupole_coupling_size_MHz": 699, "highest_NQR_line_MHz": 137}, "Mo": {"Vzz_1e21_V_per_m2": 3.7, "asymmetry": 0.59, "isotope": "95Mo", "quadrupole_coupling_size_MHz": 1.97, "highest_NQR_line_MHz": 0.557}, "Mn1": {"Vzz_1e21_V_per_m2": -3.31, "asymmetry": 0.44, "Vzz_axis": "at 34° to its shortest bond (to Mn)", "isotope": "55Mn", "quadrupole_coupling_size_MHz": 26.4, "highest_NQR_line_MHz": 7.65}, "Mn2": {"Vzz_1e21_V_per_m2": -2.99, "asymmetry": 0.29, "Vzz_axis": "along c", "isotope": "55Mn", "quadrupole_coupling_size_MHz": 23.8, "highest_NQR_line_MHz": 7.04}, "Mn3": {"Vzz_1e21_V_per_m2": -1.12, "asymmetry": 0.4, "isotope": "55Mn", "quadrupole_coupling_size_MHz": 8.93, "highest_NQR_line_MHz": 2.6}, "Mn4": {"Vzz_1e21_V_per_m2": -0.95, "asymmetry": 0.76, "isotope": "55Mn", "quadrupole_coupling_size_MHz": 7.6, "highest_NQR_line_MHz": 2.09}}}, "ground_state": {"method": "r²SCAN", "program": "dft", "energy_above_hull_meV_per_atom": 27, "magnetic_order": "antiferromagnetic"}, "notes_on_the_results": {"notes": ["By Löwdin's projections, Mn1's d orbitals hold 5.72 electrons, and dxy + dx²−y² − (dxz + dyz)/2 − dz² is −0.09, with z along the axis of Vzz; Mn2's d orbitals hold 5.70 electrons, and dxy + dx²−y² − (dxz + dyz)/2 − dz² is −0.08, with z along the axis of Vzz; Mn3's d orbitals hold 5.71 electrons, and dxy + dx²−y² − (dxz + dyz)/2 − dz² is −0.09, with z along the axis of Vzz. These counts move charge from anions to cations, so they compare only between sites with like neighbours, and to about 0.03 electron. A positive imbalance makes Vzz more positive, but uneven p orbitals, which aren't counted, often outweigh it.", "At Ta1, Ta2, Ta3 and Mo, a coarser mesh of k-points may change the gradient by up to a quarter, or by 0.04 × 10²¹ V/m² where it is small.", "The gradients are those of the magnetic state, whose order, uneven filling of the orbitals or slight distortion can give a site a gradient or an asymmetry that the structure's symmetry forbids. Where it makes a site's atoms differ, the largest is given. Vzz runs from −1.12 to +0.57 at Mn3 and from ±0.57 to 0.95 at Mn4. An NQR line leaves out the hyperfine field of that order, which would split it.", "Where the asymmetry is near 1, Vzz's sign and axis say little.", "The remaining notes are on the crystal's structure and ground state.", "In its magnetic order, a distortion strains the crystal by up to 1.1% and shifts atoms by up to 0.08 Å, which is averaged out in the structure that is given."]}, "run_times": {"this_property": ["r²SCAN single point with electric field gradients, 2 runs (24 atoms, spin-polarised): 2.7 min (280 k-points) and 7.8 min (560 k-points) on 16 vCPUs (AMD EPYC).", "r²SCAN single point (24 atoms, 280 k-points, spin-polarised): 3.6 min on 16 vCPUs (AMD EPYC).", "Together these used 3.8 vCPU-hours."]}}